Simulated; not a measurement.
{"formula": "KTaO3", "space_group": "Pm-3m", "property": "the optical frequencies, with the atoms that move in each", "method": {"name": "lattice dynamics at Γ, starting from the crystal as relaxed in HSE06+D3", "program": "our DFT code", "run_in": "HSE06+D3", "as_run": ["Our DFT code calculated the vibrations at Γ by perturbation theory in HSE06+D3, for the relaxed crystal."], "in_general": "The harmonic frequencies at the zone centre of the primitive cell are calculated in the ground state's own method and magnetic order, for a metal or an insulator. They leave out the longitudinal shift, anharmonicity and the rest of the zone, so they can't show that a crystal is stable. Against 15 or more crystals' measurements, r²SCAN's and HSE06's highest frequency was typically 2 or 3% off, more if soft. Our DFT code gives the force constants, or VASP the forces on displaced atoms, from which our own scripts take them. The scripts impose the crystal's symmetry and the acoustic sum rule, and find the modes."}, "notes": ["Our DFT code calculated the vibrations at Γ by perturbation theory in HSE06+D3, for the relaxed crystal."], "structure": {"cell": {"a": 3.96}, "sites": [["K", "1a", 0, 0, 0], ["Ta", "1b", 0.5, 0.5, 0.5], ["O", "3c", 0, 0.5, 0.5]], "relaxed_in": "HSE06+D3", "starting_structure": "a measured one from the Crystallography Open Database"}, "values": {"lowest_optical_vibration_at_Γ_in_cm⁻¹": 71, "highest_vibration_at_Γ_without_the_longitudinal_shift_in_cm⁻¹": 553}, "notes_on_the_results": {"notes": ["Optical vibrations at Γ in cm⁻¹, each with the element that has the largest share of its kinetic energy: 71 (×3, 67% O), 197 (×3, 81% K), 271 (×3, 100% O), 553 (×3, 100% O). In a polar crystal these are the transverse frequencies.", "Each element's frequency in cm⁻¹, if one of its atoms moved in every primitive cell, all in step, with the other atoms held, as a root mean square over sites and directions: K 177, Ta 57 and O 360. That leaves out the forces between an atom and its own copies, the nearest 4.0 Å away, so an atom that moved alone could be far faster. The root mean square of all the frequencies at Γ, with the three acoustic ones as zero, is 291 cm⁻¹."]}, "run_times": {"this_calculation": ["Our DFT code, HSE06+D3 DFPT Γ-point phonons with their ground state (5 atoms, 128 k-points): 99 s on 16 vCPUs (AMD EPYC)."]}}